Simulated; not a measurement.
{"formula": "Zr2TaPt", "space_group": "P4/mmm", "property": "optical response and colour of a metal", "method": {"name": "r²SCAN", "program": "dft", "known_error": "In our tests on 21 metals, its reflectance near 633 nm missed the measured one by 4 percentage points in the median, but by 19 to 28 in copper, TiN and AuAl₂, and in an earlier test by 38 in VN."}, "notes": ["The spectrum is that of independent particles, without local fields or spin–orbit coupling. The free electrons' damping isn't calculated, but taken as 0.1 eV. The transitions between bands are smeared by 0.1 eV, and their lifetimes, which would smooth peaks and dips, are left out.", "A reflectance is a flat surface's at normal incidence, and the colour is that of its mirror reflection in daylight. They and ε are means over polarisations. The film is free-standing and has that mean ε, and the sunlight is AM1.5G. The sphere is far smaller than the wavelength, and a value for a range is a mean over photon energy.", "The lowest plasmon is taken as the first energy at which ε₁ rises through zero with an ε₂ under 2, or under 5 if that zero is sharp. The strongest peak of energy loss can lie far higher. Over 8 eV ε₁ often grazes zero, so the plasmon can be many eV wide, and another zero could have counted. Its energy hasn't been tested against measurement."], "structure": {"cell": {"a": 3.367, "c": 6.799}, "sites": [["Zr", "2g", 0, 0, 0.2566], ["Ta", "1c", 0.5, 0.5, 0], ["Pt", "1d", 0.5, 0.5, 0.5]], "relaxed_in": "r²SCAN", "starting_structure": "a calculated one from the Alexandria database"}, "values": {"unscreened_plasma_energy_of_free_electrons_eV": 5.47, "least_unscreened_plasma_energy_over_polarisations_eV": 4.34, "polarisation_of_plasmon_and_onset": "across c", "lowest_plasmon_eV": 17.98, "interband_onset_eV": null, "reflectance_percent": {"450 nm": 55, "550 nm": 62, "633 nm": 64, "650 nm": 65}, "permittivity_at_633_nm": {"ε1": -9.3, "ε2": 24}, "interband_ε2": {"0.5 eV": 53, "0.75 eV": 54, "1 eV": 44, "1.25 eV": 35, "1.5 eV": 29, "2 eV": 23, "3 eV": 10, "5 eV": 12}, "plasmonic_quality_−ε1/ε2_at_633_nm": 0.38, "colour_CIELAB": {"L*": 83, "a*": -2, "b*": 6, "C*": 6}, "sunlight_absorbed_by_an_opaque_piece_percent": 35, "daylight_through_a_10_nm_film_percent": 20, "width_of_hyperbolic_range_eV": 0.0, "absorption_of_a_small_sphere_in_water_um2_per_um3": {"400 to 700 nm": 16, "700 to 1350 nm": 4.1}, "mean_interband_ε2_from_800_to_2500_nm": 43}, "ground_state": {"method": "r²SCAN", "program": "dft", "energy_above_hull_meV_per_atom": 102, "magnetic_order": "none"}, "notes_on_the_results": {"notes": ["The free electrons' plasma energy is 5.47 eV (6.0 across c and 4.3 along c). The plasmon is given for light polarised across c, where the crystal conducts best. That polarisation's ε₁ first rises through zero at 3.38 eV, but with an ε₂ of 8.8 that is too damped to count as a plasmon. The lowest zero that is sharp, or has little loss, is the plasmon at 17.98 eV.", "Up to 8 eV, the mean ε₂ of the transitions between bands has a local peak of 14 at 4.2 eV. For light polarised across c, the ε₂ of the transitions between bands is already over 1 at 0.3 eV, the lowest energy that is looked at, so no onset is given. A clear window, in which it stays under 1 just above the plasmon, is looked for only where the plasmon lies under 5 eV.", "At 633 nm, by axis, ε is −13 + 27i across c and −2.4 + 19i along c. Depending on the polarisation, it reflects 68% across c and 56% along c, a contrast of 13 points by the unrounded values.", "Between 0.5 and 5 eV, a small sphere of it in water absorbs with its most prominent peak at 3.10 eV, where its cross-section for each volume is 33 μm² per μm³ and ε is −2.6 + 8.4i for the polarisation that absorbs most. By 5 eV that cross-section has risen further, to 44. The sphere's plasmon needs ε₁ near −3.5 and a small ε₂.", "From 2.58 eV to 3.37 eV, ε₁ is negative for one polarisation and positive for another, and that is the widest of several such stretches. But to count as hyperbolic it has to be larger in size than ε₂ in both, and no such range is 0.05 eV wide. Within that stretch it comes nearest at 3.12 eV, where ε is −2.3 + 8.4i across c and 3.5 + 13i along c."]}, "run_times": {"this_property": ["r²SCAN single point with independent-particle optics (4 atoms, 810 k-points, 405-point k-mesh for the optics, 73 bands, k·p interpolation between the k-points): 18 s on 4 vCPUs (AMD EPYC)."]}}